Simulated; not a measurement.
{"formula": "RbKFeO3", "space_group": "P-1", "property": "magnetic ground state among collinear orders", "method": {"name": "r²SCAN+U (U = 2.5 eV on Fe)", "program": "dft", "known_error": "On oxides and halides with a U in our tests, it told rightly whether a magnet has a net moment or is an antiferromagnet in 158 of 184, missed measured ordered moments by 0.3 μB on average, and gave an order to 10 of 11 that really have none. Its competing phases and elements may have used any of our builds. Put on one zero, their energies agreed within 0.13 meV per atom in nine of ten, but about one magnetic run in fifty ended in another state."}, "notes": ["The moments are spins alone, and a site's is that within a sphere whose radius is about 0.4 of its atom's shortest bond.", "A label such as O1 counts that element's sites, in the structure's order.", "In our tests on oxides, the gap in r²SCAN with a U missed measured ones by 0.5 eV on average, and was about as often too wide as too narrow."], "caution": "Some of these results are doubtful; see the notes after them.", "structure": {"cell": {"a": 5.312, "b": 6.116, "c": 6.459, "alpha": 69.85, "beta": 84.89, "gamma": 81.8}, "sites": [["Rb", "2i", 0.238, 0.2035, 0.009], ["K", "2i", 0.2933, 0.5353, 0.3099], ["Fe", "2i", 0.2506, 0.9393, 0.596], ["O", "2i", 0.0054, 0.795, 0.5186], ["O", "2i", 0.2818, 0.7366, 0.8702], ["O", "2i", 0.4834, 0.1291, 0.6182]], "relaxed_in": "r²SCAN+U (U = 2.5 eV on Fe)", "starting_structure": "a calculated one from the Alexandria database"}, "values": {"magnetic_order": "antiferromagnetic", "kind_of_order_is_decided_in_this_method": true, "net_moment_μB_per_formula_unit": 0.0, "site_moments_μB": {"Fe": [3.13, -3.13], "O1": [0.08, -0.08], "O2": [0.17, -0.17], "O3": [0.11, -0.11]}, "list_of_orders": [{"order": "spins opposed in all of the Fe–Fe pairs at 2.92 Å, all at 2.94 Å, all at 5.85 Å and 2/3 at 6.12 Å", "energy_meV_per_magnetic_atom": -52}, {"order": "spins opposed in all of the Fe–Fe pairs at 2.92 Å, all at 2.94 Å, none at 5.85 Å and 1/3 at 6.12 Å", "energy_meV_per_magnetic_atom": -52}, {"order": "the ground state's order (spins opposed in all of the Fe–Fe pairs at 2.92 Å, all at 2.94 Å, all at 5.85 Å and 1/3 at 6.12 Å)", "energy_meV_per_magnetic_atom": -52}, {"order": "spins opposed in all of the Fe–Fe pairs at 2.92 Å, all at 2.94 Å, none at 5.85 Å and 2/3 at 6.12 Å", "energy_meV_per_magnetic_atom": -52}, {"order": "parallel spins", "energy_meV_per_magnetic_atom": 0}]}, "ground_state": {"method": "r²SCAN+U", "program": "dft", "energy_above_hull_meV_per_atom": 17}, "notes_on_the_results": {"notes": ["By their coarse meshes of k-points, the list's energies can be several meV off.", "Spins are opposed in all of the Fe–Fe pairs at 2.91 Å and in all at 2.93 Å. The spins form alternating (100) layers, 2.6 Å apart.", "This is the lowest state found from 17 collinear starts. The list's distances and energies, per Fe, are from rougher runs with fewer k-points, on the structure relaxed from parallel spins. With the two compared states relaxed and with the full k-points, this state lies 56 meV per Fe below parallel spins. The order that is lowest in the list has no final run to set against this one, so the pattern of the opposed spins is in doubt. The list leaves out further states, from −26 up.", "The electrons with a U may settle in several states, and this is the lowest that a search found in this cell."]}}